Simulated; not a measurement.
{"formula": "UP2S6", "space_group": "P4_2/m", "property": "band gap", "method": {"name": "HSE06, without phonons or spin–orbit coupling", "program": "dft", "known_error": "We have no test on such magnets, and in our tests on four magnetic dioxides of actinides HSE06 missed the measured gap by 0.3 eV on average."}, "notes": ["The least direct gap is taken within one spin.", "HSE06's band edges were sought on its k-mesh, at points where the ground state's bands lie at or near their edges, and where its own levels pointed to a narrower gap. So a place that symmetry doesn't fix is usually taken from those bands, and is only rough.", "HSE06 with spin–orbit coupling isn't set up here for magnets.", "Spin–orbit coupling, which is left out, splits a partly filled f shell, and may change this gap markedly.", "Coordinates of k are in the reciprocal axes of the conventional cell.", "The remaining notes are on the crystal's structure and ground state.", "A partly filled 5f shell has several states in r²SCAN, and a calculation can end in one that is up to 0.1 eV per atom above the lowest, with another gap and another ranking of the magnetic orders.", "The ground state's moments on uranium are the spins alone, without the orbital moments that spin–orbit coupling brings. The real moments on uranium, and their order, may be quite different, or they may vanish.", "r²SCAN puts the filled 5f levels of uranium too high and the empty ones too low, so the real gap may be much wider than r²SCAN's.", "The ground state's two gaps alone don't show whether spin–orbit coupling has inverted the bands.", "r²SCAN+rVV10 can choose the wrong magnetic order, or give one to a crystal that really has none."], "values": {"band_gap_eV": 2.51, "gap_type": "indirect, but nearly direct", "valence_top_at": "near k = (0.07, 0, 0)", "conduction_bottom_at": "X", "least_direct_gap_eV": 2.53, "least_direct_gap_at": "near k = (0.07, 0, 0)", "band_gap_with_spin_orbit_eV": null}, "structure": {"cell": {"a": 6.825, "c": 9.769}, "sites": [["U", "2e", 0, 0, 0.25], ["P", "4j", 0.0597, 0.3467, 0], ["S", "4j", 0.1831, 0.8271, 0], ["S", "8k", 0.218, 0.3203, 0.1731]], "relaxed_in": "r²SCAN+rVV10", "starting_structure": "a calculated one from the Materials Project"}, "ground_state": {"method": "r²SCAN+rVV10", "program": "dft", "energy_above_hull_meV_per_atom": 0, "band_gap_eV": 0.6, "band_gap_with_spin_orbit_eV": 0.36, "magnetic_order": "ferromagnetic"}, "notes_on_the_results": {"notes": ["Both edges belong to the majority spin."]}, "run_times": {"this_property": ["HSE06 single point with band energies (18 atoms, 3×3×3 k-mesh, bands at 6 k-points, spin-polarised): 5.1 min on 16 vCPUs (AMD EPYC).", "HSE06 single point with band energies (18 atoms, 3×3×3 k-mesh, bands at 6 k-points, spin-polarised): 9.4 min on 32 vCPUs (AMD EPYC).", "PBEsol+U single point, 6 runs (18 atoms, 8 k-points, spin-polarised): 14 to 80 s each on 4 vCPUs (AMD EPYC), summing to 4.3 min.", "PBEsol+U search for the lowest filling of the orbitals (18 atoms, 8 k-points, spin-polarised, light settings): 2.7 min on 4 vCPUs (AMD EPYC).", "Together these used 6.8 vCPU-hours."]}}